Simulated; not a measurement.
{"formula": "CuAsF5", "space_group": "C2/c", "property": "electronic permittivity and Born charges", "method": {"name": "HSE06 perturbation theory, with the ions held, on the structure from r²SCAN+rVV10, in its magnetic order", "program": "dft", "known_error": "In our tests of HSE06 on 15 magnetic insulators, beside four in which it gave no value or didn't finish, the electronic permittivity was typically 6% from the measured one, and no crystal's mean error was much over 10%, except in two compounds of Eu, whose values were 20 and 51% too high, but no tested crystal was made of layers or chains."}, "notes": ["The indices and the reflectance, at normal incidence, hold well below the gap and above the vibrations, and the polarisability is by Clausius and Mossotti's relation. A single permittivity is a mean over directions, and the single index and the reflectance follow from the mean electronic permittivity. The principal indices are listed lowest first, and the birefringence is their spread.", "Tensors have x along a and y in the plane of a and b, and a Born tensor is that of the atom at its site's listed position, with a row for each direction of the field. An element's sites are numbered in the structure's order.", "The structure's stability wasn't tested in HSE06.", "The remaining notes are on the crystal's structure and ground state.", "Without a U, the gap in r²SCAN+rVV10 of a compound with moments on an open d shell can be several times too narrow.", "r²SCAN+rVV10 can choose the wrong magnetic order, or give one to a crystal that really has none."], "values": {"electronic_permittivity": 2.5, "refractive_index": 1.58, "principal_refractive_indices": [1.488, 1.579, 1.666], "birefringence": 0.178, "reflectance_below_the_gap": 0.051, "electronic_polarisability_Å3_per_formula_unit": 7.25, "electronic_permittivity_tensor": [[2.56, 0, 0.12], [0, 2.22, 0], [0.12, 0, 2.71]], "born_charges_e": [{"site": "Cu", "mean": 2.24, "tensor": [[2.49, -0.39, -0.11], [-0.15, 1.77, -0.01], [0.28, -0.27, 2.45]]}, {"site": "As", "mean": 3.29, "tensor": [[3.35, 0, 0.99], [0, 2.54, 0], [0.65, 0, 3.98]]}, {"site": "F1", "mean": -1.06, "tensor": [[-0.78, 0, 0.2], [0, -0.65, 0], [0.16, 0, -1.75]]}, {"site": "F2", "mean": -0.96, "tensor": [[-0.8, 0.51, 0.23], [0.31, -1.27, -0.37], [0.25, -0.56, -0.82]]}, {"site": "F3", "mean": -1.27, "tensor": [[-1.73, 0, -0.77], [-0.09, -0.56, -0.11], [-0.8, 0.06, -1.53]]}]}, "structure": {"cell": {"a": 6.682, "b": 7.729, "c": 7.193, "beta": 100.56}, "sites": [["Cu", "4a", 0, 0, 0], ["As", "4e", 0, 0.4385, 0.25], ["F", "4e", 0, 0.9343, 0.25], ["F", "8f", 0.1197, 0.2794, 0.1366], ["F", "8f", 0.2245, 0.4204, 0.4745]], "relaxed_in": "r²SCAN+rVV10", "starting_structure": "a calculated one from the Alexandria database"}, "ground_state": {"method": "r²SCAN+rVV10", "program": "dft", "energy_above_hull_meV_per_atom": 59, "magnetic_order": "antiferromagnetic"}, "notes_on_the_results": {"notes": ["Light that passes straight through the layers has indices of 1.579 and 1.666, which differ by 0.087."]}, "run_times": {"this_property": ["HSE06 single point (14 atoms, 32 k-points, spin-polarised): 62 s on 16 vCPUs (Intel Xeon).", "HSE06 DFPT permittivity and Born charges with their ground state (14 atoms, 32 k-points, further k-points of its own for the field's response, spin-polarised): 6.6 min on 32 vCPUs (Intel Xeon).", "Together these used 3.8 vCPU-hours."]}}